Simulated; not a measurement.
{"formula": "RhIrO4", "space_group": "Cmmm", "property": "orbital make-up of the electronic states", "method": {"name": "r²SCAN, with Löwdin's projections of the states", "program": "our DFT code", "known_error": "In our tests on 61 crystals, our DFT code and VASP agreed within 0.05 eV on a centre and 1 point on a share nine times in ten, but another choice of orbitals often changes a share by 10 to 60% of itself, and typically moves a centre by 0.1 eV, or by 0.3 for an early metal's d and 0.7 for a metal's p."}, "notes": ["Our DFT code projects the states on free atoms' orbitals, made orthogonal by Löwdin's method, and our own script averages over energy, so counts and shares are approximate.", "A shell's centre is the mean energy of the middle 80% of its filled states, over all its element's atoms, and its marks are the means around their 10% and 90% points. Its count includes its share of the bonds, so a formally empty shell has one too.", "What a shell has below the lowest energy that is counted, as in the 2s bands of N, O and F, is left out, so its count can be short.", "Energies are from the Fermi level, and states are counted down to −12 eV. A shell may have gaps between its marks, so its centre is a mean and needn't be a level. Weight in a distant band can pull a mark far out, and the centre too.", "Densities of states are of both spins, and are converged to about 5%, except beside narrow peaks and in dips. Those at the Fermi level are averaged over about 0.1 eV, so beside a steep edge they take in its tail.", "The rest of the states lies in shells that aren't named, such as most elements' outer s, or in no orbital, as between the atoms. Most metals' empty p shells aren't projected on, so their neighbours' counts and shares take in part of that weight.", "These states are calculated without spin–orbit coupling, which would split Ir 5d.", "The remaining notes are on the crystal's structure and ground state.", "Without a U, r²SCAN can turn an insulating oxide or halide with moments into a metal.", "r²SCAN can give a metal moments that are too large, or that the real one lacks, and can choose the wrong order."], "structure": {"cell": {"a": 6.321, "b": 6.378, "c": 3.128}, "sites": [["Rh", "2a", 0, 0, 0], ["Ir", "2c", 0.5, 0, 0.5], ["O", "4h", 0.1957, 0, 0.5], ["O", "4i", 0, 0.31, 0]], "relaxed_in": "r²SCAN", "starting_structure": "a calculated one from the Open Quantum Materials Database"}, "values": {"filled_shells": {"Rh 4d": {"electrons_per_atom": 7.1, "centre_eV": -3.38, "lower_mark_eV": -7.6, "upper_mark_eV": -1.0}, "Ir 5d": {"electrons_per_atom": 6.6, "centre_eV": -4.13, "lower_mark_eV": -8.1, "upper_mark_eV": -0.9}, "O 2p": {"electrons_per_atom": 4.8, "centre_eV": -5.13, "lower_mark_eV": -8.0, "upper_mark_eV": -1.6}}, "states_at_the_fermi_level_per_eV_per_atom": 0.4, "mean_states_per_eV_per_atom_in_ranges_from_the_fermi_level": {"−1.5 to 0 eV": 0.51, "−0.3 to 0 eV": 0.44, "0 to 0.3 eV": 0.41, "0 to 1.5 eV": 0.28}, "shares_at_the_fermi_level_percent": {"O 2p": 45, "Ir 5d": 32, "Rh 4d": 21, "the rest": 2}, "states_at_the_fermi_level_per_eV_per_atom_of_its_element": {"Rh 4d": 0.5, "Ir 5d": 0.76, "O 2p": 0.27}}, "ground_state": {"method": "r²SCAN", "program": "our DFT code", "energy_above_hull_meV_per_atom": 0, "magnetic_order": "antiferromagnetic"}, "notes_on_the_results": {"notes": ["Within 1.5 eV of the Fermi level the density of states, per eV and atom and averaged over about 0.1 eV, is highest (0.96) at the lower end of that range. Within 1.5 eV of the Fermi level it is lowest (0.10) at +0.90 eV.", "The remaining notes are on the crystal's structure and ground state.", "Spin–orbit coupling takes the ground state's largest spin moment from 0.19 to 0.13 μB."]}, "run_times": {"this_property": ["Our DFT code, r²SCAN single point with density of states (12 atoms, 384 k-points, 2,475-point k-mesh for the density of states, spin-polarised): 31 s on 16 vCPUs (AMD EPYC)."]}}